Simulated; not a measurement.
{"formula": "Y3MgPt8", "space_group": "R3m", "property": "optical response and colour of a metal", "method": {"name": "r²SCAN", "program": "dft", "known_error": "In our tests on 21 metals, its reflectance near 633 nm missed the measured one by 4 percentage points in the median, but by 19 to 28 in copper, TiN and AuAl₂, and in an earlier test by 38 in VN."}, "notes": ["The spectrum is that of independent particles, without local fields or spin–orbit coupling. The free electrons' damping isn't calculated, but taken as 0.1 eV. The transitions between bands are smeared by 0.1 eV, and their lifetimes, which would smooth peaks and dips, are left out.", "A reflectance is a flat surface's at normal incidence, and the colour is that of its mirror reflection in daylight. They and ε are means over polarisations. The film is free-standing and has that mean ε, and the sunlight is AM1.5G. The sphere is far smaller than the wavelength, and a value for a range is a mean over photon energy. The dip is the lowest clear local minimum from 390 to 750 nm, and its place is only rough.", "The lowest plasmon is taken as the first energy at which ε₁ rises through zero with an ε₂ under 2, or under 5 if that zero is sharp."], "values": {"unscreened_plasma_energy_of_free_electrons_eV": 3.44, "least_unscreened_plasma_energy_over_polarisations_eV": 3.39, "polarisation_of_plasmon_and_onset": "none, as they are those of the mean ε", "lowest_plasmon_eV": null, "interband_onset_eV": null, "reflectance_percent": {"450 nm": 60, "550 nm": 60, "633 nm": 52, "650 nm": 50}, "permittivity_at_633_nm": {"ε1": 8.8, "ε2": 23}, "dip_in_reflectance": {"wavelength_nm": 670, "reflectance_percent": 50}, "interband_ε2": {"0.5 eV": 76, "0.75 eV": 60, "1 eV": 43, "1.25 eV": 21, "1.5 eV": 19, "2 eV": 25, "3 eV": 12, "5 eV": 6.2}, "colour_CIELAB": {"L*": 81, "a*": -6, "b*": -1, "C*": 6}, "sunlight_absorbed_by_an_opaque_piece_percent": 40, "daylight_through_a_10_nm_film_percent": 15, "width_of_hyperbolic_range_eV": 0.0, "absorption_of_a_small_sphere_in_water_um2_per_um3": {"400 to 700 nm": 14, "700 to 1350 nm": 5.9}, "mean_interband_ε2_from_800_to_2500_nm": 41}, "structure": {"cell": {"a": 5.376, "c": 26.332}, "sites": [["Y", "3a", 0, 0, 0], ["Y", "3a", 0, 0, 0.1275], ["Y", "3a", 0, 0, 0.512], ["Mg", "3a", 0, 0, 0.6356], ["Pt", "3a", 0, 0, 0.3168], ["Pt", "3a", 0, 0, 0.8171], ["Pt", "9b", 0.1668, 0.8332, 0.4006], ["Pt", "9b", 0.1676, 0.8324, 0.9005]], "relaxed_in": "r²SCAN", "starting_structure": "a calculated one from the Alexandria database"}, "ground_state": {"method": "r²SCAN", "program": "dft", "energy_above_hull_meV_per_atom": 38, "magnetic_order": "none"}, "notes_on_the_results": {"notes": ["The free electrons' plasma energy is 3.44 eV (3.4 across c and 3.5 along c). The mean ε₁ first rises through zero at 1.47 eV, but with an ε₂ of 19 that is too damped to count as a plasmon. The mean ε has no plasmon up to 24 eV.", "Up to 8 eV, the mean ε₂ of the transitions between bands has a local peak of 29 at 2.2 eV. It is already over 1 at 0.3 eV, the lowest energy that is looked at, so no onset is given.", "At 633 nm, depending on the polarisation, it reflects 53% across c and 50% along c, a contrast of 2 points by the unrounded values.", "The absorption of a small sphere of it in water has no strong, clear peak between 0.5 and 5 eV, but rises to 74 μm² per μm³ by 5 eV. The sphere's plasmon needs ε₁ near −3.5 and a small ε₂.", "From 5.26 eV to 5.53 eV, ε₁ is negative for one polarisation and positive for another, and that is the widest of several such stretches. But to count as hyperbolic it has to be larger in size than ε₂ in both, and no such range is 0.05 eV wide. Within that stretch it comes nearest at 5.40 eV, where ε is −0.28 + 5.6i across c and 0.29 + 5.9i along c."]}, "run_times": {"this_property": ["r²SCAN single point with independent-particle optics (12 atoms, 256 k-points, 215 bands, k·p interpolation between the k-points): 2.4 min on 4 vCPUs (AMD EPYC)."]}}